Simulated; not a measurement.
{"formula": "LaTiF6", "space_group": "Immm", "property": "orbital make-up of the electronic states", "method": {"name": "r²SCAN+U (U = 1.4 eV on Ti), with Löwdin's projections of the states", "program": "our DFT code", "known_error": "In our tests on eleven compounds of Cr to Ni, VASP's U, which acts on other orbitals than our DFT code's, gave the d states 1 to 9 points more of the valence edge, in one made the lowest empty state another band's, and moved the d states' centre up by up to 0.4 eV and the anion's p down by up to 0.6 in the five where those were compared, while another choice of orbitals often changes a share by 10 to 60% of itself."}, "notes": ["Our DFT code projects the states on free atoms' orbitals, made orthogonal by Löwdin's method, and our own script averages over energy, so counts and shares are approximate.", "A shell's centre is the mean energy of the middle 80% of its filled states, over all its element's atoms, and its marks are the means around their 10% and 90% points. Its count includes its share of the bonds, so a formally empty shell has one too.", "What a shell has below the lowest energy that is counted, as in the 2s bands of N, O and F, is left out, so its count can be short.", "Energies are from the valence-band top, and states are counted down to −12 eV. A shell may have gaps between its marks, so its centre is a mean and needn't be a level. Weight in a distant band can pull a mark far out, and the centre too.", "The U lowers the filled states of the shell that it acts on and raises the empty ones, so these figures depend on its size.", "The shares of the highest filled and the lowest empty state are means over any states that are degenerate with them. Those within 0.3 eV can differ, since a flatter band nearby can outweigh that state.", "The rest of the states lies in shells that aren't named, such as most elements' outer s, or in no orbital, as between the atoms. Most metals' empty p shells aren't projected on, so their neighbours' counts and shares take in part of that weight.", "The d shell of La is wide enough to take in part of the neighbours' states, so its weight in the filled states can be too high.", "The f shell of La is empty in the free atom, so its count is mixed in from other states, and its weight in the filled states depends much on the projection.", "r²SCAN puts the empty f levels of La too low, so their share of the lowest empty states can be too high.", "The remaining notes are on the crystal's structure and ground state.", "In our tests on five chlorides and bromides, the gap in r²SCAN with a U was up to 1.5 eV too narrow. We have tested no fluoride, whose gap may be several eV too narrow.", "r²SCAN+U can choose the wrong magnetic order, or give one to a crystal that really has none.", "A U can give moments to a compound with one d electron that really has none, as it does the metal SrVO₃, and VO₂, whose ions really pair.", "With a U, an order of the d orbitals can distort a crystal far more than it really does."], "caution": "The crystal's structure or ground state is in some doubt; see the notes after the results.", "structure": {"cell": {"a": 6.021, "b": 6.168, "c": 8.638}, "sites": [["La", "2a", 0, 0, 0], ["Ti", "2c", 0.5, 0.5, 0], ["F", "4i", 0, 0, 0.2683], ["F", "8n", 0.2746, 0.269, 0]], "relaxed_in": "r²SCAN+U (U = 1.4 eV on Ti)", "starting_structure": "a calculated one from the Alexandria database"}, "values": {"filled_shells": {"La 5d": {"electrons_per_atom": 0.8, "centre_eV": -6.28, "lower_mark_eV": -7.4, "upper_mark_eV": -5.2}, "La 4f": {"electrons_per_atom": 0.2, "centre_eV": -5.67, "lower_mark_eV": -6.4, "upper_mark_eV": -4.9}, "Ti 3d": {"electrons_per_atom": 1.9, "centre_eV": -3.66, "lower_mark_eV": -7.0, "upper_mark_eV": 0.0}, "F 2p": {"electrons_per_atom": 5.5, "centre_eV": -5.7, "lower_mark_eV": -6.9, "upper_mark_eV": -4.9}}, "shares_within_0.3_eV_of_the_valence_band_top_percent": {"Ti 3d": 84, "F 2p": 13, "La 5d": 2, "La 4f": 1, "the rest": 2}, "shares_within_0.3_eV_of_the_conduction_band_bottom_percent": {"Ti 3d": 85, "F 2p": 7, "La 4f": 3, "La 5d": 3, "the rest": 2}, "shares_of_the_highest_filled_state_percent": {"Ti 3d": 84, "F 2p": 15, "the rest": 1}, "shares_of_the_lowest_empty_state_percent": {"Ti 3d": 84, "La 5d": 10, "F 2p": 4, "the rest": 2}, "other_spins_edge_below_the_valence_band_top_eV": 4.66, "other_spins_edge_above_the_conduction_band_bottom_eV": 0.61, "top_and_bottom_have_opposite_spins": false}, "ground_state": {"method": "r²SCAN+U", "program": "our DFT code", "energy_above_hull_meV_per_atom": 99, "magnetic_order": "ferromagnetic", "kind_of_order_is_decided_in_this_method": false}, "notes_on_the_results": {"notes": ["The remaining notes are on the crystal's structure and ground state.", "The crystal's relaxation began in space group Fm-3m with 8 atoms in the primitive cell, and didn't keep that symmetry.", "The magnetic order is undecided, since the lowest states are too close to rank with confidence.", "The gap depends on the order: in r²SCAN+U and on the same k-points, another state, with opposed spins and no net moment, has a gap that is 0.06 eV wider.", "The electrons with a U may settle in several states, and this is the lowest that a search found in this cell."]}, "run_times": {"this_property": ["Our DFT code, r²SCAN+U single point with density of states (8 atoms, 5×5×5 k-mesh, 11×11×11 k-mesh for the density of states, spin-polarised): 24 s on 16 vCPUs (AMD EPYC)."]}}